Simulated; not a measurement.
{"formula": "WNi2Si3", "space_group": "Pmc2_1", "property": "optical response and colour of a metal", "method": {"name": "r²SCAN", "program": "dft", "known_error": "In our tests on 21 metals, its reflectance near 633 nm missed the measured one by 4 percentage points in the median, but by 19 to 28 in copper, TiN and AuAl₂, and in an earlier test by 38 in VN."}, "notes": ["The spectrum is that of independent particles, without local fields or spin–orbit coupling. The free electrons' damping isn't calculated, but taken as 0.1 eV. The transitions between bands are smeared by 0.1 eV, and their lifetimes, which would smooth peaks and dips, are left out.", "A reflectance is a flat surface's at normal incidence, and the colour is that of its mirror reflection in daylight. They and ε are means over polarisations. The film is free-standing and has that mean ε, and the sunlight is AM1.5G. The sphere is far smaller than the wavelength, and a value for a range is a mean over photon energy.", "The lowest plasmon is taken as the first energy at which ε₁ rises through zero with an ε₂ under 2, or under 5 if that zero is sharp. The strongest peak of energy loss can lie far higher. Over 8 eV ε₁ often grazes zero, so the plasmon can be many eV wide, and another zero could have counted. Its energy hasn't been tested against measurement."], "structure": {"cell": {"a": 3.433, "b": 8.637, "c": 5.182}, "sites": [["W", "2a", 0, 0.1036, 0], ["Ni", "2a", 0, 0.2269, 0.4959], ["Ni", "2b", 0.5, 0.4614, 0.5212], ["Si", "2a", 0, 0.3908, 0.839], ["Si", "2b", 0.5, 0.0887, 0.6502], ["Si", "2b", 0.5, 0.2864, 0.1929]], "relaxed_in": "r²SCAN", "starting_structure": "a calculated one from the Alexandria database"}, "values": {"unscreened_plasma_energy_of_free_electrons_eV": 3.62, "least_unscreened_plasma_energy_over_polarisations_eV": 1.59, "polarisation_of_plasmon_and_onset": "along a", "lowest_plasmon_eV": 21.09, "interband_onset_eV": null, "reflectance_percent": {"450 nm": 43, "550 nm": 46, "633 nm": 47, "650 nm": 47}, "permittivity_at_633_nm": {"ε1": 9.7, "ε2": 17}, "interband_ε2": {"0.5 eV": 18, "0.75 eV": 13, "1 eV": 14, "1.25 eV": 20, "1.5 eV": 23, "2 eV": 17, "3 eV": 15, "5 eV": 14}, "colour_CIELAB": {"L*": 74, "a*": 0, "b*": 3, "C*": 3}, "sunlight_absorbed_by_an_opaque_piece_percent": 51, "daylight_through_a_10_nm_film_percent": 26, "width_of_hyperbolic_range_eV": 0.49, "absorption_of_a_small_sphere_in_water_um2_per_um3": {"400 to 700 nm": 10, "700 to 1350 nm": 5.3}, "mean_interband_ε2_from_800_to_2500_nm": 17}, "ground_state": {"method": "r²SCAN", "program": "dft", "energy_above_hull_meV_per_atom": 47, "magnetic_order": "none"}, "notes_on_the_results": {"notes": ["The free electrons' plasma energy is 3.62 eV (4.5 along a, 1.6 along b and 4.0 along c). The plasmon is given for light polarised along a, where the crystal conducts best. That polarisation's ε₁ first rises through zero at 1.00 eV, but with an ε₂ of 9.6 that is too damped to count as a plasmon. The lowest zero that is sharp, or has little loss, is the plasmon at 21.09 eV.", "Up to 8 eV, the mean ε₂ of the transitions between bands has a local peak of 23 at 1.4 eV. For light polarised along a, the ε₂ of the transitions between bands is already over 1 at 0.3 eV, the lowest energy that is looked at, so no onset is given. A clear window, in which it stays under 1 just above the plasmon, is looked for only where the plasmon lies under 5 eV.", "At 633 nm, by axis, ε is 14 + 14i along a, 3.1 + 25i along b and 12 + 13i along c. Depending on the polarisation, it reflects 43% along a, 56% along b and 42% along c, a contrast of 14 points.", "Between 0.5 and 5 eV, a small sphere of it in water absorbs with its most prominent peak at 0.95 eV, where its cross-section for each volume is 5.9 μm² per μm³ and ε is −2.9 + 9.5i for the polarisation that absorbs most. By 5 eV that cross-section has risen further, to 31. The sphere's plasmon needs ε₁ near −3.5 and a small ε₂.", "From 0.35 eV to 0.84 eV the crystal is hyperbolic: ε₁ is negative for one polarisation and positive for another, and in both larger in size than ε₂. The loss matters least at 0.58 eV, where ε is −45 + 24i along a, 31 + 16i along b and −29 + 23i along c. Its lower end is set by the positive ε₁, and just beyond it ε is 25 + 25i along b. Its upper end is set by the negative ε₁, and just beyond it ε is −11 + 11i along a."]}, "run_times": {"this_property": ["r²SCAN single point with independent-particle optics (12 atoms, 392 k-points, 196-point k-mesh for the optics, 143 bands, k·p interpolation between the k-points): 2.1 min on 4 vCPUs (AMD EPYC)."]}}